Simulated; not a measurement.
{"formula": "Sc2Cr4Ga3C3", "space_group": "C2/c", "property": "magnetic ground state among collinear orders", "method": {"name": "r²SCAN", "program": "dft", "known_error": "On metals of V to Ni other than oxides and halides in our tests, it told rightly whether a magnet has a net moment or is an antiferromagnet in 82 of 96, made strong magnets' net moments 14% too large on average, and gave moments to 13 of 22 that have no magnetic order. Its competing phases and elements may have used any of our builds. Put on one zero, their energies agreed within 0.13 meV per atom in nine of ten, but about one magnetic run in fifty ended in another state."}, "notes": ["The moments are spins alone, and a site's is that within a sphere whose radius is about 0.4 of its atom's shortest bond.", "A label such as Cr1 counts that element's sites, in the structure's order.", "Plain r²SCAN's moments in the antiferromagnetic metals that we tested were about right where the measured ones are large, but 1 to 2 μB too high where those are about 2 μB or less. Plain r²SCAN also gives moments, small or large, to many metals that have no magnetic order."], "caution": "Some of these results are doubtful; see the notes after them.", "values": {"magnetic_order": "antiferromagnetic", "kind_of_order_is_decided_in_this_method": true, "net_moment_μB_per_formula_unit": 0.0, "site_moments_μB": {"Sc": [0.04, -0.04], "Cr1": [1.47, -1.47], "Cr2": [1.48, -1.48], "Ga1": [0.05, -0.05], "Ga2": [0.05, -0.05]}, "list_of_orders": [{"order": "the ground state's order (spins opposed in all of the Cr1–Cr1 pairs at 2.60 Å, all of the Cr2–Cr2 pairs at 2.60 Å and none of the Cr1–Cr2 pairs at 4.46 Å)", "energy_meV_per_magnetic_atom": -34}, {"order": "spins opposed in half of the Cr1–Cr1 pairs at 2.60 Å, half of the Cr2–Cr2 pairs at 2.60 Å and half of the Cr1–Cr2 pairs at 4.46 Å", "energy_meV_per_magnetic_atom": -9.0}, {"order": "spins opposed in all of the Cr1–Cr1 pairs at 2.60 Å, all of the Cr2–Cr2 pairs at 2.60 Å and all of the Cr1–Cr2 pairs at 4.46 Å", "energy_meV_per_magnetic_atom": -2.2}, {"order": "parallel spins", "energy_meV_per_magnetic_atom": 0}]}, "structure": {"cell": {"a": 9.04, "b": 5.225, "c": 13.154, "beta": 103.39}, "sites": [["Sc", "8f", 0.0424, 0.0799, 0.8893], ["Cr", "8f", 0.1087, 0.4068, 0.0763], ["Cr", "8f", 0.2296, 0.4213, 0.4237], ["Ga", "4e", 0, 0.4448, 0.25], ["Ga", "8f", 0.2369, 0.1522, 0.2513], ["C", "4c", 0.25, 0.25, 0], ["C", "8f", 0.0867, 0.2604, 0.4999]], "relaxed_in": "r²SCAN", "starting_structure": "a calculated one from the Open Quantum Materials Database"}, "ground_state": {"method": "r²SCAN", "program": "dft", "energy_above_hull_meV_per_atom": 0}, "notes_on_the_results": {"notes": ["By their coarse meshes of k-points, the list's energies can be several meV off.", "Spins are opposed in all of the Cr1–Cr1 pairs at 2.65 Å and in all of the Cr2–Cr2 pairs at 2.65 Å. The spins form (001) layers 1.9 to 4.4 Å apart, two up and two down.", "This is the lowest state found from 59 collinear starts. The list's distances and energies, per Cr, are from rougher runs with fewer k-points, on the structure relaxed from parallel spins. With the two compared states relaxed and with the full k-points, this state lies 43 meV per Cr below parallel spins. The list leaves out further states, from +6.0 up."]}}